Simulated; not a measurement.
{"formula": "RhGeTe", "space_group": "P2_1/c", "property": "relaxed structure and formation energy", "method": {"name": "r²SCAN", "program": "dft", "known_error": "On compounds other than oxides and halides in our tests, it missed measured formation enthalpies by 0.06 eV per atom and volumes by 1.6% on average. Its competing phases and elements may have used any of our builds. Put on one zero, their energies agreed within 0.13 meV per atom in nine of ten, but about one magnetic run in fifty ended in another state."}, "notes": ["A learned potential took the relaxation's first steps, and DFT finished it. No distortion of lower symmetry was looked for, except any that an order of spins or orbitals brings, so the crystal may be unstable against one.", "The values with spin–orbit coupling rest on a further run, with no atom moved. All the others leave it out.", "The hull is built from a list of measured and predicted phases of these elements, in the same method. Most of those were relaxed by a learned potential and then loosely by DFT, which in a few left the potential's cell as it was.", "In our tests the cohesive energies of 22 transition metals missed by 0.4 eV per atom on average, and a compound carries its elements' errors in proportion.", "The formation energy is relative to fcc Rh, diamond Ge and trigonal Te."], "caution": "Some of these results are doubtful; see the notes after them.", "values": {"formation_energy_eV_per_atom": -0.518, "energy_above_hull_meV_per_atom": 0, "cohesive_energy_eV_per_atom": 4.38, "band_gap_eV": 0.39, "gap_is_direct": false, "least_direct_gap_eV": 0.71, "density_g_per_cm3": 8.34, "volume_Å3_per_atom": 20.11, "magnetic_order": "none", "formation_energy_with_spin_orbit_eV_per_atom": -0.511, "band_gap_with_spin_orbit_eV": 0.36, "least_direct_gap_with_spin_orbit_eV": 0.71, "dimensions_of_bonding": 3, "is_polar": false, "nearest_neighbours_Å": {"Rh–Ge": 2.45, "Rh–Te": 2.68}, "neighbours": {"Rh": "3 Ge (2 at 2.45 and 1 at 2.46 Å), 3 Te at 2.68 Å and 1 Rh at 2.97 Å", "Ge": "3 Rh (2 at 2.45 and 1 at 2.46 Å) and 2 Te at 2.74 and 3.31 Å [4 more Te at 3.53 to 3.58 Å]", "Te": "3 Rh at 2.68 Å and 2 Ge at 2.74 and 3.31 Å [TeRh₃Ge tetrahedron, angles 94 to 122°]"}, "shortest_distances_of_other_pairs_Å": {"Ge–Ge": 3.49}, "lowest_mixture_of_other_formulas": [{"formula": "Rh2Ge3Te3", "space_group": "R-3", "share_of_atoms": 0.533, "formation_energy_eV_per_atom": -0.424, "structure_is_from": "our own calculations"}, {"formula": "RhGe", "space_group": "Pnma", "share_of_atoms": 0.267, "formation_energy_eV_per_atom": -0.558, "structure_is_from": "the Materials Project"}, {"formula": "RhTe2", "space_group": "C2/m", "share_of_atoms": 0.2, "formation_energy_eV_per_atom": -0.469, "structure_is_by_analogy": true}], "energy_above_that_mixture_meV_per_atom": -49}, "structure": {"cell": {"a": 6.464, "b": 6.384, "c": 6.496, "beta": 115.8}, "sites": [["Rh", "4e", 0.2196, 0.0082, 0.2111], ["Ge", "4e", 0.1458, 0.149, 0.8343], ["Te", "4e", 0.3397, 0.6226, 0.1407]], "relaxed_in": "r²SCAN", "before_relaxation": {"source": "a calculated one from the Alexandria database", "space_group": "P2_1/c", "cell": {"a": 6.502, "b": 6.424, "c": 6.547, "beta": 115.95}, "sites": [["Rh", "4e", 0.2205, 0.0072, 0.2103], ["Ge", "4e", 0.1463, 0.1504, 0.8338], ["Te", "4e", 0.3394, 0.6231, 0.1393]]}}, "notes_on_the_results": {"notes": ["With a gap as narrow as this crystal's, r²SCAN can put the wrong valley lowest, as it does in Ge.", "Through its 3 Te, Rh shares an edge with 1 Rh, and corners with 4 Rh (Rh–Te–Rh 119 to 122°). That count leaves out Ge.", "The RhTe₂ in the mixture lies 37 meV per atom below a measured form, which is in space group Pa-3 (COD 4124648).", "Another structure of this formula, one from the Materials Project in space group Pbca, lies 2 meV per atom below the crystal, which counts as a tie, and has nearly the same volume.", "No moments survive from a start with parallel spins.", "The band gap is indirect, from a point near k = (0.12, 0, 0.35) to the zone-boundary point k = (0.5, 0.5, −0.5). The least direct gap lies at a point near k = (0.42, 0.46, −0.54). Here k is in the reciprocal axes of the conventional cell.", "In r²SCAN, a gap as narrow as this crystal's is often half the real one, or less."]}, "run_times": {"relaxation_and_ground_state": ["The learned potential PET-MAD, first guess at the structure, which DFT may not use (12 atoms): 26 s on 4 vCPUs (AMD EPYC).", "r²SCAN single point, 4 runs (12 atoms): from 11 s (48 k-points) to 24 s (180 k-points) on 4 vCPUs (AMD EPYC), summing to 77 s.", "r²SCAN relaxation (12 atoms, 72 k-points, 6 steps): 10 s on 16 vCPUs (AMD EPYC).", "r²SCAN single point with band energies (12 atoms, 90 k-points, bands at 181 k-points): 20 s on 16 vCPUs (AMD EPYC).", "r²SCAN single point with band energies, 4 runs (12 atoms, 90 k-points): from 17 s (bands at 10 k-points) to 18 s (bands at 17 k-points) on 4 vCPUs (AMD EPYC), summing to 71 s.", "r²SCAN+SOC single point with band energies (12 atoms, 48 k-points, bands at 14 k-points): 14 s on 16 vCPUs (AMD EPYC).", "Together these used 23 vCPU-minutes."]}}